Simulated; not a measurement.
{"formula": "NH4MgPO4·6H2O", "space_group": "Pmn2_1", "property": "point defect", "of": {"defect": "interstitial H"}, "method": {"name": "r²SCAN+rVV10 supercell at one k-point, searched from several starting structures in PBEsol, corrected for its size, and set against HSE06's band edges", "program": "VASP 6.6.1, with our DFT code for the band edges and the permittivity, and pydefect 0.10.1 for the correction"}, "notes": ["Charges from +1 to −1 were calculated, in a supercell of 116 atoms whose images lie 9.2 Å apart. There, at one mean-value k-point, away from Γ, VASP relaxed twelve defect structures with PBEsol, and then, with r²SCAN+rVV10, the best at each charge that the defect held. A relaxation stops, often at its first step in the second functional, once it is predicted to gain under 4 meV more in the first or 8 meV in the second, and that gain is counted. One that runs out of steps may have up to 50 meV left. The size correction (after Kumagai and Oba) uses a static permittivity of 5.4 to 6.9 by axis.", "Only its likeliest places were calculated, so a lower one may have been missed. Only the nearest neighbours are listed, so longer bonds may be left out.", "The remaining notes are on the crystal's structure and ground state.", "In a crystal of molecules, the gap in r²SCAN+rVV10 was typically 35 to 45% narrower than by G₀W₀ in our tests."], "caution": "Some of these results are doubtful; see the notes after them.", "values": {"stable_charges": null, "transition_levels": null, "formation_energy_with_fermi_level_at_valence_band_top_eV": null, "formation_energy_with_fermi_level_in_mid_gap_eV": null}, "structure": {"cell": {"a": 6.902, "b": 6.049, "c": 11.128}, "sites": [["N", "2a", 0, 0.1217, 0.0003], ["H", "2a", 0, 0.1449, 0.0915], ["H", "2a", 0, 0.2709, 0.9529], ["H", "2a", 0, 0.678, 0.3959], ["H", "2a", 0, 0.7769, 0.5278], ["H", "4b", 0.1205, 0.0275, 0.9803], ["H", "4b", 0.1169, 0.5084, 0.2412], ["H", "4b", 0.1808, 0.877, 0.7166], ["H", "4b", 0.1798, 0.6673, 0.9331], ["H", "4b", 0.202, 0.2953, 0.5544], ["H", "4b", 0.2512, 0.1245, 0.7298], ["Mg", "2a", 0, 0.1289, 0.3613], ["P", "2a", 0, 0.499, 0.733], ["O", "2a", 0, 0.4469, 0.2819], ["O", "2a", 0, 0.5198, 0.8714], ["O", "2a", 0, 0.7314, 0.6752], ["O", "2a", 0, 0.8163, 0.4412], ["O", "4b", 0.1839, 0.3755, 0.6918], ["O", "4b", 0.2062, 0.0304, 0.2411], ["O", "4b", 0.2224, 0.235, 0.4718]], "relaxed_in": "r²SCAN+rVV10", "starting_structure": "a measured one from the Crystallography Open Database"}, "ground_state": {"method": "r²SCAN+rVV10", "program": "our DFT code", "energy_above_hull_meV_per_atom": 0, "magnetic_order": "none"}, "notes_on_the_results": {"notes": ["The band edges are HSE06's, by our DFT code, 6.7 eV apart. Aligned by the mean electrostatic potential, HSE06's valence-band top lies 0.79 eV below r²SCAN+rVV10's, and its conduction-band bottom 0.51 eV above r²SCAN+rVV10's, whose gap is 5.42 eV with the supercell's settings. Unless it is said below, a deep level stays put while those edges move, so its depth changes by that edge's shift.", "The defect's levels aren't settled, since at a charge of +1 a run didn't finish or didn't settle.", "The study goes on without counting those runs of the defect, so none of the numbers below is settled. As the Fermi level rises through the gap, the defect's charge goes from +1 to −1. (+1/−1) lies 4.05 eV above the valence-band top and 2.67 eV below the conduction-band bottom. It takes more than one electron at once (negative U), and there the charge 0 lies 2.13 eV higher. A missing state could only deepen the acceptor level.", "At a charge of +1, it has 1 O at 0.97 Å. At a charge of −1, it has 1 H at 0.74 Å, and one H atom has moved 1.3 Å towards it.", "Formation energy, not settled: 0.92 eV with the Fermi level in mid-gap (−2.43 eV at the valence-band top and −1.05 eV at the conduction-band bottom), with a chemical potential, counted from the element at 0 K, of −0.36 eV for H, in equilibrium with N₂ gas at 1000 K and 1 bar, solid H₂O from the Materials Project and solid MgHPO₄·3H₂O from the Materials Project. By these energies the crystal can't form from H₂, N₂ and O₂ at 1000 K and 1 bar (−0.71 eV for H, −1.03 eV for N and −1.10 eV for O), so the growth that needs the least of those gases is taken, whether or not it is the best. Where the energy is below zero, the defect would form until it had moved the Fermi level. From H₂ gas at 1000 K and 1 bar, whatever else that would form, H⁺ costs −2.08 eV with the Fermi level at the valence-band top.", "At a charge of +1 at least one starting structure didn't settle, or rearranged the whole cell, and is left out. Not every starting structure settled in the search for a distortion that traps an electron at a charge of +1, so a lower state at a charge of 0 may have been missed.", "These further numbers aren't settled. At a charge of 0 the search for a trapped electron found one that is bound by 2.26 eV, but without the electron that structure didn't settle. The distortion that traps the electron costs 4.37 eV, so that its light would peak at 0.09 eV."], "on_the_method": {"known_error": "This sort of defect wasn't checked systematically, but donors' levels deeper than 0.1 eV were 0.4 eV from measured ones on average, and anion vacancies' 0.6 eV; formation energies were 0.5 eV off for Schottky and Frenkel pairs, nearly all in halides, and a like calculation of neutral oxygen vacancies was 0.8 eV off."}}, "run_times": {"this_property": ["Our DFT code, r²SCAN single point (58 atoms, 24 k-points): 25 s on 4 vCPUs (AMD EPYC).", "Our DFT code, r²SCAN single point (58 atoms, 90 k-points): 10 s on 16 vCPUs (AMD EPYC).", "Our DFT code, r²SCAN single point with band energies, 3 runs (58 atoms): from 16 s (24 k-points, bands at 58 k-points) to 25 s (75 k-points, bands at 4 k-points) on 16 vCPUs, summing to 64 s.", "Our DFT code, HSE06 single point with band energies (58 atoms, 18 k-points, bands at 1 k-point): 94 s on 16 vCPUs (AMD EPYC).", "Our DFT code, r²SCAN DFPT Γ-point phonons, permittivity and Born charges with their ground state (58 atoms, 24 k-points, further k-points of its own for the field's response): 4.7 min on 16 vCPUs (Intel Xeon).", "pydefect, finite-size charge corrections, 21 runs: 2 to 3 s each on 4 vCPUs, summing to 46 s.", "Its runs, timed or not, include those on the perfect crystal, and any on an element, but not those behind its hull of competing phases."]}}